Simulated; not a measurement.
{"formula": "Sc3As", "space_group": "Pnma", "property": "plasma frequency and Fermi velocity", "method": {"name": "r²SCAN", "program": "The DFT code and BoltzTraP2 26.3.1", "known_error": "In our tests on 28 metals, its plasma frequencies missed the measured ones by 13% in the median and were mostly too high, most of all in the magnets Fe and FeSn, at 1.7 and 2.6 times the measured."}, "notes": ["BoltzTraP2 interpolated the bands from 1840 irreducible k-points. The sums over the Fermi surface are at 300 K, without spin–orbit coupling. The plasma frequency is Drude's, unscreened. All electrons are taken to have one mean free path λ, which isn't calculated. Correlations that make electrons heavier are left out."], "structure": {"cell": {"a": 6.877, "b": 8.632, "c": 5.865}, "sites": [["Sc", "4c", 0.0236, 0.25, 0.1418], ["Sc", "8d", 0.1803, 0.0473, 0.6432], ["As", "4c", 0.3744, 0.25, 0.9199]], "relaxed_in": "r²SCAN", "starting_structure": "a calculated one from the Alexandria database"}, "values": {"plasma_frequency_eV": 1.05, "rms_fermi_velocity_1e5_m_per_s": 1.44, "resistivity_times_mean_free_path_1e-16_ohm_m2": 68.9, "lowest_plasma_frequency_eV": 0.87, "highest_plasma_frequency_eV": 1.29, "resistivity_times_mean_free_path_along_best_axis_1e-16_ohm_m2": 45.1, "resistivity_times_mean_free_path_along_worst_axis_1e-16_ohm_m2": 95.3}, "ground_state": {"method": "r²SCAN", "program": "dft", "energy_above_hull_meV_per_atom": 7, "magnetic_order": "none"}, "notes_on_the_results": {"notes": ["The plasma frequency is 1.29 eV along b, 0.93 along a and 0.87 along c, with a root mean square of 1.05. On their own k-mesh, these sums have 0.44 states per eV and atom at the Fermi level.", "The resistivity times λ is 45.1 × 10⁻¹⁶ Ω m² along b, 92.0 along a and 95.3 along c, with a harmonic mean of 68.9."]}, "run_times": {"this_property": ["r²SCAN single point with band energies, 10 runs (16 atoms, 144 k-points): from 14 s (bands at 45 k-points) to 51 s (bands at 920 k-points) on 16 vCPUs (AMD EPYC), summing to 5.7 min.", "BoltzTraP2, band interpolation and Boltzmann transport, 5 runs (16 atoms, 11 bands): from 4 s (45 irreducible k-points) to 19 s (1,840 irreducible k-points) on 4 vCPUs (Intel Xeon), summing to 38 s.", "Together these used 94 vCPU-minutes."]}}